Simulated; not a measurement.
{"material": "amorphous Al₇₀P₃₀ oxide", "nominal_atomic_percent": {"Al": 25.0, "O": 64.29, "P": 10.71}, "how_its_cells_were_made": "The learned potential PET-MAD-S 1.6 cooled 6 melts of about 101 atoms (starting temperature 3600 to 4400 K) at 80 to 96 K/ps, with its pressure corrected to DFT's, to 45% of their starting temperature, and then to 300 K in a few ps. VASP, in r²SCAN+rVV10 without spin, then relaxed each glass's atoms and volume at 0 K. Springs kept the hot anions from pairing. So fast a quench leaves more disorder than a real glass has, and the composition may really crystallise or unmix.", "cells": 6, "density": {"method": "The volume that VASP's r²SCAN+rVV10 gave after the learned potential's quench.", "known_error": "It was 4% from the measured density (root mean square) in 45 oxide glasses and dense films.", "g_per_cm3": 2.87}, "thermal_conductivity": {"method": "Calculated by the harmonic theory of Allen and Feldman, in r²SCAN+rVV10 without spin, by our plane-wave PAW DFT code. That relaxed each cell's atoms again at its volume, to 0.003 eV/Å, and found its force constants by perturbation theory, at 500 eV and Γ. They were interpolated to 4×4×4 wavevectors, with the long-ranged forces of the Born charges. A mode's diffusivity sums its couplings to the others by the heat flux, and we gave that sum's delta function a Gaussian's standard deviation of 1.5 to 1.6 meV, which is four spacings of the lower half of the modes. The modes have Bose–Einstein statistics, and the structure is frozen at every temperature. Anharmonicity, the long free paths of sound waves, any electrons' heat and a film's interfaces are left out.", "known_error": "It usually reads low, and it failed its check on films. For about 55 bulk oxide glasses at room temperature, it gave a median 0.8 of the measured value, and 0.65 to 1.1 for eight in ten. About a quarter of those were measured as diffusivities, which we multiplied by our own heat capacities. For 19 oxide and nitride films the median was 0.8 too, but that range was 0.5 to 1.6, and it predicted the changes between one laboratory's films no better than assuming none. In–Zn and In–Ga–Zn oxides read 0.45 to 0.75, and no oxide of Hf or Zr could be checked. Other temperatures are nearly unchecked, and the cold values can be much lower still, as Si₃N₄'s was at 100 K.", "numerical_tests": "In tests on three to fourteen oxide cells each, other k-points, a higher cutoff or HSE06 moved the value at 300 K by under 2%. Twice the atoms moved Al₂O₃'s by 2%, and SiO₂'s by −1 ± 8%. VASP's force constants, with our own sum, agreed within 3% in two cells.", "cautions": ["Some of these results are doubtful; see the notes after them."], "at_300_k_w_per_m_k": 1.04, "its_standard_error_over_the_cells": 0.01, "by_cell_at_300_k_w_per_m_k": {"1": 1.06, "2": 1.08, "3": 1.08, "4": 1.04, "5": 1.02, "6": 0.991}, "thermal_diffusivity_at_300_k_mm2_per_s": 0.483, "by_temperature_w_per_m_k": {"100 K": 0.45, "150 K": 0.669, "200 K": 0.834, "250 K": 0.955, "300 K": 1.04, "400 K": 1.16, "500 K": 1.23, "600 K": 1.28}, "notes_on_the_results": {"cautions": ["In cells 2 and 6, some interpolated modes away from Γ are imaginary, and are left out."]}}, "minimum_thermal_conductivity": {"method": "Cahill and Pohl's formula, for comparison, with the speeds of sound from Voigt's averages of VASP's r²SCAN+rVV10 elastic constants. For those a learned potential proposed how the ions follow a strain.", "known_error": "For about 75 oxides and nitrides, the value at 300 K was a median 1.0 times the measured one, and 0.7 to 1.6 for eight in ten. Such cells' Young's moduli average about a fifth under the measured ones, so the speeds are probably a tenth low.", "longitudinal_and_transverse_speeds_km_per_s": [6.74, 3.86], "at_300_k_w_per_m_k": 1.3, "at_high_temperature_w_per_m_k": 1.6}, "thermodynamics": {"method": "Our harmonic sums over the same r²SCAN+rVV10 modes of our DFT code, at constant volume.", "known_error": "They weren't checked against measurements. They leave out anharmonicity, expansion, the glass transition and the configurational entropy.", "heat_capacity_j_per_g_k": {"100 K": 0.24, "150 K": 0.402, "200 K": 0.543, "250 K": 0.66, "300 K": 0.755, "400 K": 0.894, "500 K": 0.984, "600 K": 1.04}, "vibrational_entropy_at_300_k_j_per_k_and_mole_of_atoms": 13.5, "zero_point_energy_mev_per_atom": 98.4}, "vibrations": {"method": "Our sums over the same harmonic r²SCAN+rVV10 modes and Allen–Feldman diffusivities of our DFT code, with the cells pooled. A participation ratio is 1 where all atoms share a mode's energy equally.", "known_error": "They weren't checked against measurements. In four cells of various glasses, VASP's wavenumbers agreed within about 5 cm⁻¹ (root mean square). So small a cell describes the lowest band poorly, and overstates a localised mode's participation ratio.", "columns": ["per cent of the modes", "their mean diffusivity in mm²/s", "per cent of the conductivity at 300 K", "their mean participation ratio at Γ", "per cent of the infrared intensity at Γ, by the Born charges of every cell"], "by_wavenumber_per_cm": {"0 to 100": [3.8, 0.993, 12.5, 0.39, 0.2], "100 to 200": [11.7, 0.657, 24.7, 0.5, 1.3], "200 to 300": [12.7, 0.534, 20.2, 0.48, 2.8], "300 to 400": [13.1, 0.464, 16.3, 0.44, 7.2], "400 to 500": [12.0, 0.4, 11.2, 0.45, 11.0], "500 to 600": [10.2, 0.342, 6.8, 0.42, 10.2], "600 to 700": [9.4, 0.292, 4.3, 0.37, 10.4], "700 to 800": [7.9, 0.229, 2.3, 0.28, 12.0], "800 to 900": [3.9, 0.176, 0.7, 0.11, 8.1], "900 to 1000": [2.8, 0.089, 0.2, 0.08, 5.8], "1000 to 1100": [4.9, 0.092, 0.2, 0.09, 10.8], "1100 to 1200": [5.3, 0.19, 0.4, 0.12, 14.8], "1200 to 1300": [2.3, 0.215, 0.2, 0.1, 5.4], "1300 to 1400": [0.1, 0.124, 0.0, null, 0.0]}}, "dielectric_response": {"method": "Perturbation theory in r²SCAN+rVV10 by our DFT code, on a shifted 2×2×2 mesh, with the ions' part from the harmonic modes at Γ. One soft mode can dominate that part in a cell, so these are medians over every cell.", "known_error": "These weren't themselves checked against measurements. In 356 oxide cells both constants were a median 2% above those of a method in VASP, whose static constant erred by about 25% against measured oxides. That one was 1.6 to 1.8 times too high for five of nine films with much La or Zr, and only 0.4 to 0.6 of the four highest measured constants, those of Nb₂O₅, SrTa₂O₆, LaLuO₃ and a bismuth borate.", "electronic_dielectric_constant": 2.56, "static_dielectric_constant": 6.45, "mean_born_charges_e": {"Al": 2.82, "O": -1.68, "P": 3.5}}, "run_times": ["r²SCAN+rVV10 relaxation, perturbation theory with a field and Allen–Feldman sums in our DFT code, 6 runs (100 to 101 atoms): 303 to 383 s each on 16 vCPUs (AMD EPYC)."]}